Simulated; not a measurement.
{"formula": "PrY3S6", "space_group": "P2_1/m", "property": "surface energy and band edges", "of": {"face": "(0 0 1)", "termination": "S, with YS at 0.34 Å beneath it as cut"}, "method": {"name": "r²SCAN on a slab, with HSE06 for the band edges that are marked so", "program": "our DFT code", "known_error": "In our tests on ten faces, ionisation energies were on average 0.4 eV off in HSE06 and 0.8 in r²SCAN, and up to 1.1 and 1.7 too low (MgO), and seven faces' affinities 0.3 and 0.4 eV off on average, and up to 0.9 and 1.2; the surface energy is untested."}, "notes": ["The cut breaks 13.5 Y–S (2.78 to 2.80 Å) bonds per nm², for the two new faces together.", "The band edges leave out the 4f levels of Pr, which may really lie in the gap and set the ionisation energy or the affinity.", "The slab is bare and stoichiometric. A learned potential (PET-OMat) chose its cut and starting positions, from which r²SCAN relaxed it, with its middle held. A reconstruction may have been missed.", "The remaining notes are on the crystal's structure and ground state.", "Pr is calculated as trivalent, with its 4f electrons held in the core, so their moment and levels are left out. Its PAW file is pslibrary's, regenerated with an added f projector that was set by agreement with VASP.", "The gap in r²SCAN is typically 20 to 30% too narrow, by our tests."], "caution": "Some of these results are doubtful; see the notes after them.", "structure": {"cell": {"a": 11.099, "b": 4.003, "c": 11.377, "beta": 108.72}, "sites": [["Pr", "2e", 0.0493, 0.25, 0.1947], ["Y", "2e", 0.1616, 0.25, 0.5867], ["Y", "2e", 0.441, 0.25, 0.3325], ["Y", "2e", 0.6803, 0.25, 0.0023], ["S", "2e", 0.118, 0.25, 0.963], ["S", "2e", 0.3951, 0.25, 0.5586], ["S", "2e", 0.4774, 0.25, 0.1114], ["S", "2e", 0.7349, 0.25, 0.7723], ["S", "2e", 0.8038, 0.25, 0.2515], ["S", "2e", 0.9181, 0.25, 0.5937]], "relaxed_in": "r²SCAN", "starting_structure": "a calculated one from the Materials Project", "slab": {"atoms": 40, "thickness_A": 21.5, "surface_cell": {"a": 4.0, "b": 11.1, "gamma": 90.0}}}, "values": {"surface_energy_J_per_m2": 0.96, "ionisation_energy_eV": 5.2, "electron_affinity_eV": 3.83, "ionisation_energy_hse06_eV": 5.53, "electron_affinity_hse06_eV": 3.68, "gap_at_face_eV": 1.37, "tensile_surface_stress_averaged_over_directions_N_per_m": 0.7, "outer_atoms_move_out_from_slab_middle_A": {"S": 0.11}}, "ground_state": {"method": "r²SCAN", "program": "our DFT code", "energy_above_hull_meV_per_atom": 0, "magnetic_order_without_4f_moments": "none"}, "notes_on_the_results": {"notes": ["The surface stress isn't converged with thickness: a thinner slab gives 0.2 N/m."]}, "run_times": {"this_property": ["The learned potential PET-OMat, first guess at the structure, which DFT may not use (20 atoms): 10 s on 4 vCPUs (AMD EPYC).", "The learned potential PET-OMat, screening and relaxations of candidate slabs, 3 runs (at most 128 atoms): from 36 s (1 face) to 6.0 min (13 faces) on 16 vCPUs, summing to 8.2 min.", "Our DFT code, r²SCAN relaxation in a fixed cell, 6 runs (cell with vacuum): from 14 s (20 atoms, 8 k-points, 5 steps) to 1.9 min (100 atoms, 4 k-points, 7 steps) on 16 vCPUs (AMD EPYC), summing to 4.0 min.", "Our DFT code, r²SCAN single point, 7 runs: from 9 s (20 atoms, 70 k-points) to 62 s (100 atoms, 7 k-points, cell with vacuum) on 16 vCPUs (AMD EPYC), summing to 2.6 min.", "Our DFT code, r²SCAN single point, 7 runs (20 atoms): from 14 s (6 k-points, cell with vacuum) to 30 s (10 k-points, cell with vacuum) on 4 vCPUs (AMD EPYC), summing to 2.2 min.", "Our DFT code, r²SCAN single point with band energies, 3 runs (cell with vacuum): from 28 s (40 atoms, 10 k-points, bands at 21 k-points) to 2.4 min (100 atoms, 7 k-points, bands at 15 k-points) on 16 vCPUs (AMD EPYC), summing to 3.6 min.", "Our DFT code, r²SCAN single point with band energies, 2 runs (20 atoms, bands at 1 k-point): 16 s (18 k-points) and 21 s (36 k-points) on 4 vCPUs (AMD EPYC).", "Our DFT code, HSE06 single point, 2 runs: 11 min (20 atoms, 36 k-points) and 20 min (60 atoms, 4 k-points, cell with vacuum) on 32 vCPUs (AMD EPYC).", "Our DFT code, HSE06 single point, 2 runs (20 atoms, 6 k-points, cell with vacuum): 1.9 to 2.5 min each on 16 vCPUs (AMD EPYC).", "Together these used 23 vCPU-hours.", "These runs were for 3 cuts of its faces together."]}}